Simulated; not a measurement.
{"formula": "HgCdTe2", "space_group": "Pmn2_1", "property": "point defect", "of": {"defect": "Hg on Cd's site"}, "method": {"name": "DD-RSH-CAM supercell at one k-point, with the atoms held where r²SCAN+rVV10 left them after a search in PBEsol, and corrected for its size", "program": "VASP 6.6.1, with our DFT code for the band gap and the permittivities, and pydefect 0.10.1 for the correction"}, "notes": ["Those differ slightly, which adds to the error of any difference between the runs, and can by itself fail a check.", "An electron that might trap itself beside it wasn't sought. Only the nearest neighbours are listed, so longer bonds may be left out.", "The remaining notes are on the crystal's structure and ground state.", "The ground state's two gaps alone don't show whether spin–orbit coupling has inverted the bands.", "With spin–orbit coupling a gap in r²SCAN+rVV10 is usually too narrow, unless the bands are inverted, so it needn't be nearer the real one than the gap without."], "caution": "Some of these results are doubtful; see the notes after them.", "structure": {"cell": {"a": 4.604, "b": 7.965, "c": 7.568}, "sites": [["Hg", "2a", 0, 0.0829, 0], ["Cd", "2a", 0, 0.4177, 0.4997], ["Te", "2a", 0, 0.0841, 0.3739], ["Te", "2a", 0, 0.4173, 0.8729]], "relaxed_in": "r²SCAN+rVV10", "starting_structure": "a calculated one from the Alexandria database"}, "values": {"host_band_gap_eV": 1.0, "stable_charges": [0], "transition_levels": []}, "ground_state": {"method": "r²SCAN+rVV10", "program": "our DFT code", "energy_above_hull_meV_per_atom": 9, "magnetic_order": "none"}, "notes_on_the_results": {"notes": ["Charges from +2 to −2 were calculated, in a supercell of 48 atoms whose images lie 11.0 Å apart. There, at one mean-value k-point, away from Γ, VASP relaxed 17 defect structures with PBEsol, and then, with r²SCAN+rVV10, the best at each charge that the defect held. A relaxation stops, often at its first step in the second functional, once it is predicted to gain under 4 meV more in the first or 8 meV in the second, and that gain is counted. One that runs out of steps may have up to 50 meV left. The size correction (after Kumagai and Oba) uses a static permittivity of 13.5 to 14.5 by axis, from our DFT code's perturbation theory with r²SCAN. That functional gives this crystal a direct gap of only 0.34 eV, so the permittivity is a rough one, from a coarse k-mesh that avoids the points of high symmetry.", "VASP then ran DD-RSH-CAM on two of the defect's structures and on the perfect cell, with the atoms held. Those are the states that were stable in r²SCAN or might become so, and the hybrid hasn't tested any other charge. The valence-band top is the perfect cell's highest level, moved by r²SCAN's step from its k-point to the true top, and the gap of 1.0 eV is DD-RSH-CAM's by our DFT code. These values leave out spin–orbit coupling, which narrows the ground state's gap by 0.23 eV. DD-RSH-CAM's share of exact exchange falls from 100% at short range to 10% at long range, which is the inverse of the crystal's electronic permittivity, and is half way between at 0.4 Å.", "The defect is neutral at every Fermi level, with no level found in the gap. No positive state was found to be stable in the gap (though the crossing (+2/0) lies only 0.31 eV inside the valence band). No negative state was found to be stable in the gap.", "Counting from the valence-band top, the study from r²SCAN+rVV10's energies, in HSE06's gap of 0.7 eV, has no level in the gap.", "At a charge of 0, it has 4 Te at 2.83 Å, where Cd had 4 Te at 2.82 Å.", "Another form of this crystal is 5 meV per atom lower, so this one may be unstable to a distortion that this supercell can't hold.", "The remaining notes are on the crystal's structure and ground state.", "In r²SCAN+rVV10, a gap as narrow as this crystal's is often half the real one, or less."], "on_the_method": {"known_error": "This sort of defect wasn't checked systematically, but donors' levels deeper than 0.1 eV were 0.4 eV from measured ones on average, and anion vacancies' 0.2 eV."}}, "run_times": {"this_property": ["Our DFT code, r²SCAN DFPT permittivity and Born charges with their ground state (8 atoms, 144 k-points, further k-points of its own for the field's response): 83 s on 16 vCPUs (AMD EPYC).", "Our DFT code, RPA@r²SCAN dielectric matrix at one q-point with its ground state (8 atoms, 2 k-points, 1,158 empty bands, 150 eV screening cutoff): 25 s on 16 vCPUs (AMD EPYC).", "Our DFT code, DD-RSH-CAM single point (8 atoms, 54 k-points): 1.9 min on 16 vCPUs (AMD EPYC).", "Our DFT code, r²SCAN single point, 2 runs (8 atoms): 10 s (45 k-points) and 20 s (144 k-points) on 4 vCPUs.", "Our DFT code, r²SCAN single point with band energies (8 atoms, 90 k-points, bands at 111 k-points): 14 s on 16 vCPUs (AMD EPYC).", "Our DFT code, r²SCAN single point with band energies, 2 runs (8 atoms, 90 k-points, bands at 4 k-points): 15 to 18 s each on 4 vCPUs (AMD EPYC).", "Our DFT code, HSE06 single point (8 atoms, 54 k-points): 1.8 min on 16 vCPUs (AMD EPYC).", "Our DFT code, r²SCAN single point with band energies (8 atoms, 72 k-points, bands at 4 k-points): 15 s on 4 vCPUs (AMD EPYC).", "Our DFT code, r²SCAN DFPT permittivity and Born charges with their ground state (8 atoms, 45 k-points): 3.0 min on 16 vCPUs (AMD EPYC).", "Our DFT code, r²SCAN DFPT Γ-point phonons with their ground state (8 atoms, 45 k-points): 15 min on 16 vCPUs (AMD EPYC).", "pydefect, finite-size charge corrections, 15 runs: 2 to 4 s each on 4 vCPUs, summing to 36 s.", "Its runs, timed or not, include those on the perfect crystal, and the semilocal search for the defect's structures."]}}